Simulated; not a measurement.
{"formula": "Sr2CaPdPt8", "space_group": "R-3m", "property": "optical response and colour of a metal", "method": {"name": "r²SCAN", "program": "dft", "known_error": "In our tests on 21 metals, its reflectance near 633 nm missed the measured one by 4 percentage points in the median, but by 19 to 28 in copper, TiN and AuAl₂, and in an earlier test by 38 in VN."}, "notes": ["The spectrum is that of independent particles, without local fields or spin–orbit coupling. The free electrons' damping isn't calculated, but taken as 0.1 eV. The transitions between bands are smeared by 0.1 eV, and their lifetimes, which would smooth peaks and dips, are left out.", "A reflectance is a flat surface's at normal incidence, and the colour is that of its mirror reflection in daylight. They and ε are means over polarisations. The film is free-standing and has that mean ε, and the sunlight is AM1.5G. The sphere is far smaller than the wavelength, and a value for a range is a mean over photon energy.", "The lowest plasmon is taken as the first energy at which ε₁ rises through zero with an ε₂ under 2, or under 5 if that zero is sharp."], "values": {"unscreened_plasma_energy_of_free_electrons_eV": 3.34, "least_unscreened_plasma_energy_over_polarisations_eV": 2.39, "polarisation_of_plasmon_and_onset": "across c", "lowest_plasmon_eV": null, "interband_onset_eV": null, "reflectance_percent": {"450 nm": 53, "550 nm": 60, "633 nm": 63, "650 nm": 64}, "permittivity_at_633_nm": {"ε1": -8.5, "ε2": 21}, "interband_ε2": {"0.5 eV": 65, "0.75 eV": 39, "1 eV": 43, "1.25 eV": 31, "1.5 eV": 38, "2 eV": 20, "3 eV": 10, "5 eV": 5.4}, "plasmonic_quality_−ε1/ε2_at_633_nm": 0.4, "colour_CIELAB": {"L*": 82, "a*": -1, "b*": 6, "C*": 6}, "sunlight_absorbed_by_an_opaque_piece_percent": 37, "daylight_through_a_10_nm_film_percent": 23, "width_of_hyperbolic_range_eV": 0.0, "absorption_of_a_small_sphere_in_water_um2_per_um3": {"400 to 700 nm": 18, "700 to 1350 nm": 4.0}, "mean_interband_ε2_from_800_to_2500_nm": 39}, "structure": {"cell": {"a": 5.437, "c": 26.782}, "sites": [["Sr", "6c", 0, 0, 0.1403], ["Ca", "3a", 0, 0, 0], ["Pd", "3b", 0, 0, 0.5], ["Pt", "6c", 0, 0, 0.3325], ["Pt", "18h", 0.1658, 0.8342, 0.2515]], "relaxed_in": "r²SCAN", "starting_structure": "a calculated one from the Open Quantum Materials Database"}, "ground_state": {"method": "r²SCAN", "program": "dft", "energy_above_hull_meV_per_atom": 71, "magnetic_order": "none"}, "notes_on_the_results": {"notes": ["The free electrons' plasma energy is 3.34 eV (3.7 across c and 2.4 along c). The plasmon is given for light polarised across c, where the crystal conducts best. That polarisation's ε₁ first rises through zero at 0.84 eV, but with an ε₂ of 43 that is too damped to count as a plasmon. That polarisation has no plasmon up to 24 eV.", "For light polarised across c, the ε₂ of the transitions between bands is already over 1 at 0.3 eV, the lowest energy that is looked at, so no onset is given.", "At 633 nm, depending on the polarisation, it reflects 61% across c and 67% along c, a contrast of 6 points.", "The absorption of a small sphere of it in water has no strong, clear peak between 0.5 and 5 eV, but rises to 82 μm² per μm³ by 5 eV. The sphere's plasmon needs ε₁ near −3.5 and a small ε₂.", "From 0.93 eV to 1.57 eV, ε₁ is negative for one polarisation and positive for another, and that is the widest of several such stretches. But to count as hyperbolic it has to be larger in size than ε₂ in both, and no such range is 0.05 eV wide. Within that stretch it comes nearest at 1.16 eV, where ε is −15 + 36i across c and 20 + 31i along c."]}, "run_times": {"this_property": ["r²SCAN single point with independent-particle optics (12 atoms, 256 k-points, 225 bands, k·p interpolation between the k-points): 3.9 min on 4 vCPUs (Intel Xeon)."]}}